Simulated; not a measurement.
{"step": "cyclo[C(C(C)(CH3))CCC(CH2)CHCH]* → cyclo[C(C(C)(CH3))CCC(CH)CHCH]* + H*", "face": "Ru(0001)", "about": "Part of a network of reactions for the thermal atomic layer deposition of Ru on itself. The slab was cut from the crystal at rev-vdW-DF2's lattice (a = 2.711, c = 4.276 Å), and is 6.4 Å thick, with its lowest 50% of atoms held. In rev-vdW-DF2's tests of this slab with Cl, CO and an adatom, a finer k-mesh than the energies' moved an energy of adsorption by up to 0.01 eV (0.5%), a wider cell (where the site was the same) by 0.01 eV (0.6%), and more held layers by 0.07 eV (3.3%), where the percentages are of those energies' mean size.", "method": "Plane-wave PAW DFT in our DFT code. rev-vdW-DF2 made the structures and vibrations, from starts that learned potentials proposed, and r²SCAN+rVV10, optB88-vdW and RPBE are single points on those structures. optB88-vdW is close kin to rev-vdW-DF2, so their agreement shows little, and RPBE has no dispersion, so it binds large fragments too weakly. A star marks what is adsorbed. Each fragment is alone in its cell on a clean face, where a film that grows is crowded and rough. Energies are electronic, with no zero-point energy unless they say so. The slab is Ru100, with its lowest 50 atoms held, in a cell of 1.59 nm² by 25 Å, with a dipole correction. Its k-mesh is 2×2 shifted for structures and 3×3 shifted for energies, which are extrapolated from a Gaussian smearing of 0.2 eV. Each energy had a search for lower electronic states. rev-vdW-DF2's also tested for a magnet, and the other methods have spin only where it found one. Wavenumbers are with the slab held still, so by the reduced mass the stretch of a bond to one of its atoms is too low, by up to about half where that atom is much the lighter. Reactants and products are each at their lowest found, and apart, from runs that aren't among those timed here. Atoms count as bonded within 1.22 times the sum of their covalent radii plus 0.1 Å, and hollows of different stacking aren't told apart.", "search": "The learned potential PET-MAD began 18 scans and 40 guesses with the bonds half made, and refined the lowest, which it also tried at 24 other places. Another learned potential climbed from 32 copies of the lowest tops. DFT tried 4 of the lowest paths, and a lower one may exist. Moves between sites and conformers are taken to be faster than the step. One calculator jumped between all these structures, which is the likely cause of any warning on its trajectory's energy.", "known_errors": ["Against 15 barriers of small molecules on Ru, Rh, Ir and NiAl, derived from measurements (three are those of functionals that match molecular beams, one of them RPBE), the mean absolute error was 0.41 eV (46% of the mean size) in rev-vdW-DF2, 0.50 (55%) in r²SCAN+rVV10, 0.35 (39%) in optB88-vdW and 0.16 (18%) in RPBE. On average rev-vdW-DF2 put the 7 from the gas 0.56 eV (77%) too low, the 5 splittings on the surface 0.29 eV (31%) too low and the 3 recombinations 0.28 eV (22%) too high. In rev-vdW-DF2, 29 differences between them of over 0.2 eV (0.87 on average) were 58% off, and 86% had the right sign. So rev-vdW-DF2 missed our pass mark (0.2 eV and 25%, with differences under 50% off and 85% right in sign). RPBE met it. Trends between faces are barely tested. No measured case had a halogen, a precursor or a large ligand, or was on Mo or a silicide.", "A random 162 steps were searched again on PET-MAD alone, about three times as hard and from another seed. In rev-vdW-DF2 its top was over 0.1 eV lower (about 14% of a typical barrier) in 24, and that much higher in 11. Only 10 of the lower ones were converged saddles that lead to the products, and those were at most 0.5 eV lower.", "As a test of the program alone, VASP made r²SCAN+rVV10 single points on the same structures for 1099 steps of smaller fragments without spin. Its barriers differed from our DFT code's by a mean 0.004 eV (0.6% of their mean size), and by at most 0.03."], "outcome": "The top is a saddle that was converged on DFT's forces, with a negative curvature along its mode. DFT relaxations from its two sides gave the structures before and after it. Those could stop at 0.05 eV/Å, so either may be a shelf and no true minimum.", "top_above_the_reactants_eV": {"rev-vdW-DF2": 0.84, "r²SCAN+rVV10": 0.87, "optB88-vdW": 0.92, "RPBE": 0.89, "range": "0.08 eV, 9% of their mean size (0.08 eV without RPBE)"}, "reaction_energy_eV": {"rev-vdW-DF2": 0.37, "r²SCAN+rVV10": 0.37, "optB88-vdW": 0.46, "RPBE": 0.44, "range": "0.09 eV, 22% of their mean size (0.09 eV without RPBE)", "signs": "agree"}, "rates": {"about": "By transition-state theory, at kT/h over the highest in free energy of the top and the two sides, with no tunnelling, diffusion or count of equivalent paths. Where two fragments meet, a constant is per site, and is to be multiplied by both coverages. The adsorbate's atoms vibrate harmonically on a rigid slab, with imaginary modes and those under 50 cm⁻¹ raised to that, which understates the entropy of what is loosely bound.", "°C": [200, 300, 400], "forward": {"rev-vdW-DF2_zero_point_change_to_the_top_eV": -0.17, "rev-vdW-DF2_prefactor_over_the_top_at_300_°C_per_s": "7.3e+12", "log10_rate_constant_per_s": {"rev-vdW-DF2": [5.6, 6.9, 7.9], "r²SCAN+rVV10": [5.2, 6.6, 7.6], "optB88-vdW": [4.8, 6.2, 7.3], "RPBE": [5.0, 6.5, 7.5], "range": [0.8, 0.7, 0.6], "range_without_RPBE": [0.8, 0.7, 0.6]}}, "backward": {"rev-vdW-DF2_zero_point_change_to_the_top_eV": -0.01, "rev-vdW-DF2_prefactor_over_the_top_at_300_°C_per_s": "1.2e+13", "log10_rate_constant_per_s": {"rev-vdW-DF2": [8.1, 9.0, 9.7], "r²SCAN+rVV10": [7.7, 8.7, 9.4], "optB88-vdW": [8.3, 9.2, 9.8], "RPBE": [8.3, 9.2, 9.8], "range": [0.6, 0.5, 0.4], "range_without_RPBE": [0.6, 0.5, 0.4]}}}, "in_rev-vdW-DF2": {"apart": {"cyclo[C(C(C)(CH3))CCC(CH2)CHCH]*": "C to 3 Ru (×2); C to 1 Ru (×3); C to 2 Ru", "cyclo[C(C(C)(CH3))CCC(CH)CHCH]*": "C to 3 Ru; C to 1 Ru (×2); C to 2 Ru (×3)", "H*": "H to 3 Ru"}, "along_the_path": {"before": {"eV_against_the_top_on_the_structures_mesh": -0.84, "parting_C11–H12_Å": 1.1, "bonded": "C to 3 Ru (×2); C to 1 Ru (×3); C to 2 Ru"}, "top": {"eV_against_the_top_on_the_structures_mesh": 0.0, "parting_C11–H12_Å": 1.7, "bonded": "C to 3 Ru; C to 1 Ru (×2); C to 2 Ru (×3); H to 1 Ru"}, "after": {"eV_against_the_top_on_the_structures_mesh": -0.5, "parting_C11–H12_Å": 3.07, "bonded": "C to 3 Ru; C to 1 Ru (×2); C to 2 Ru (×3); H to 3 Ru"}}, "at_the_top": {"bonds_to_the_slab_Å": {"C1–Ru(s)": [2.03, 2.05, 2.06], "C2–Ru(s)": [2.36], "C8–Ru(s)": [2.07, 2.18], "C9–Ru(s)": [1.93, 2.5], "C10–Ru(s)": [2.37], "C11–Ru(s)": [2.15, 2.18], "H12–Ru(s)": [1.67]}, "own_bonds_Å": {"C1–C2": 1.45, "C2–C3": 1.5, "C2–C7": 1.48, "C7–C8": 1.42, "C8–C9": 1.4, "C9–C10": 1.42, "C10–C11": 1.47, "C10–C14": 1.46, "C7–C16": 1.45, "C14–C16": 1.4}, "bader_charge_e": -1.27, "bader_charges_e": {"C1": -0.49, "C2": -0.05, "C3": 0.04, "C7": -0.04, "C8": -0.25, "C9": -0.26, "C10": -0.05, "C11": -0.27, "C14": -0.01, "C16": -0.02}, "work_function_eV": {"clean": 5.29, "with_it": 4.68}, "d_band_centre_of_the_bonded_atoms_when_clean_eV": -1.46, "largest_move_of_a_slab_atom_Å": 0.23, "wavenumbers_cm-1": "840i 81 127 135 194 212 220 243 273 320 354 370 427 429 463 501 520 558 570 583 637 680 740 757 823 846 916 946 998 1015 1046 1064 1115 1176 1200 1235 1269 1340 1353 1375 1392 1419 1427 1480 1789 2917 2977 3006 3017 3065 3082", "structure_Å": "C1 0.00 0.00 1.37; C2 -0.42 1.01 2.32; C3 0.49 1.66 3.32; H4 1.55 1.55 3.03; H5 0.28 2.74 3.43; H6 0.36 1.19 4.32; C7 -1.88 1.04 2.47; C8 -2.50 0.09 1.61; C9 -3.89 -0.02 1.55; C10 -4.84 0.73 2.29; C11 -6.23 0.52 1.88; H12 -6.51 -1.16 1.83; H13 -7.02 0.89 2.55; C14 -4.20 1.61 3.26; H15 -4.81 2.22 3.93; C16 -2.81 1.75 3.33; H17 -2.41 2.47 4.06; Ru(s) -1.40 -0.88 0.15; Ru(s) 1.38 -0.84 0.14; Ru(s) -0.03 1.59 0.06; Ru(s) -2.71 1.54 0.00; Ru(s) -4.13 -0.94 -0.13; Ru(s) -5.44 1.52 0.15; Ru(s) -6.79 -0.79 0.22"}}, "notes": ["Whatever has over nine atoms other than H is in a wider cell than the rest. Each energy is taken against its own cell's clean slab."], "run_times": ["a search for a fragment's poses with the learned potential PET-MAD (117 atoms): 979 s on 16 vCPUs (Intel Xeon).", "a search for a step's saddles with the learned potential PET-MAD (117 atoms): 1,708 s on 16 vCPUs (AMD EPYC).", "rev-vdW-DF2 search for a saddle and its ends in our DFT code, with the learned potential PET-MAD choosing the steps, 2 runs (117 atoms): 1,037 to 3,225 s each on 16 vCPUs (AMD EPYC).", "rev-vdW-DF2 relaxation of a slab in our DFT code (100 atoms): 82 s on 16 vCPUs (AMD EPYC).", "rev-vdW-DF2 single point on a slab in our DFT code, with a search for lower electronic states, 3 runs (100 to 117 atoms): 47 to 1,256 s each on 16 vCPUs (AMD EPYC).", "r²SCAN+rVV10 single point on a slab in our DFT code, with a search for lower electronic states, 2 runs (100 to 117 atoms): 266 to 449 s each on 16 vCPUs (AMD EPYC).", "optB88-vdW single point on a slab in our DFT code, with a search for lower electronic states, 2 runs (100 to 117 atoms): 78 to 163 s each on 16 vCPUs (AMD EPYC).", "RPBE single point on a slab in our DFT code, with a search for lower electronic states, 2 runs (100 to 117 atoms): 54 to 135 s each on 16 vCPUs (AMD EPYC).", "searches for saddles and their ends with a learned potential, and not DFT (117 atoms): 23 s on one shared H100.", "rev-vdW-DF2 force constants of an adsorbate by finite differences in our DFT code, 3 runs (117 atoms): 1,713 to 1,935 s each on 16 vCPUs (AMD EPYC)."]}